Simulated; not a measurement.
{"material": "amorphous SiO₂/largely crystalline HfO₂ with an oxide layer of 75% Sc and 25% C", "family": "dipole layers between amorphous silica and largely crystalline hafnia", "design": {"dopant": "Sc", "codopant": "C", "share": 25}, "added_cations_1e14_per_cm2": {"C": 1.81, "Sc": 5.44}, "method": "Learned potentials made this structure. NEP89 quenched the two films, and PET-MAD relaxed them, and then, with every mass set to 25 u, melted the middle of the stack at 5000 K, held it at 3200 K for 4.5 ps, cooled it to 1400 K in 9 ps and then to 100 K, and relaxed it. r²SCAN at 500 eV (PAW, Γ point, dipole correction) then relaxed it for up to 12 steps, towards 0.12 eV/Å. Atoms tagged 0 stayed where the potentials put them, and those tagged 2 moved as one body. The undoped stacks' and crystalline oxides' values were calculated beforehand in the DFT code, with the same PAW files. A threshold shift is the vacuum step of a blank, which is the same stack with a layer of HfO₂, less this stack's. In trials with C alone, no chain of bonds joined the silica to the hafnia in 12 of 16 cells. The shift of such a cell is that of two separate faces with the oxide between them, and not of a bonded gate stack. About half of the carbon was free CO₂.", "check_against_measurements": "This method missed its check: for six elements, differences between mean shifts were 0.32 V off, where 0.25 was allowed and predicting no change gives 0.44. That supports a large change's direction, and not its size. The other quantities are unchecked. No measured shift was compared for C. Measured with Sc alone, in other stacks: −0.05 V for a whole film of its oxide, with fixed charge taken out (Adachi et al., ECS Transactions 11(4), 157, 2007).", "limits": "There is no silicon channel, gate metal or fixed charge, and the layer was put at the interface by hand. The potentials have no explicit long-range electrostatics. PET-MAD's energies favour large dipoles more than r²SCAN's do, so it probably exaggerates differences between layers. The slab's free faces can set its gap. The melt's height is fixed by an assumed volume for each oxide, which the added thickness mostly repeats.", "note": "This is one small glass. Its step scatters from glass to glass by 0.6 to 1.2 V, depending on the layer, so only the mean of many is a prediction. A state's shares are as the DFT code divides it among the atoms, and another division would give other shares.", "zero_of_the_shifts": "The blank only adds HfO₂ to HfO₂, which should shift nothing, yet its vacuum step lies 0.26 ± 0.05 V from that of the stack with no layer, for an unknown cause. So the zero of these shifts is unsure by about that much, and those from the blank were mostly more negative than the measured ones. This layer's mean shift is negative from the blank and positive from the stack with no layer, so the calculation doesn't show which way it moves a threshold.", "threshold_shift_of_all_cells_V": {"mean": -0.112, "standard_error": 0.085, "cells": 128, "mean_from_the_stack_with_no_layer": 0.152}, "r2SCAN": {"vacuum_step_hafnia_less_silica_eV": 0.451, "slab_gap_eV": 2.437, "highest_filled_state_shares": {"O": 0.94, "Si": 0.0, "Hf": 0.01, "Sc": 0.04, "C": 0.01}, "lowest_empty_state_shares": {"O": 0.53, "Si": 0.47, "Hf": 0.0, "Sc": 0.0, "C": 0.0}, "threshold_shift_V": -1.247, "largest_force_left_eV_per_angstrom": 0.106, "dopants": {"C": {"effective_coordination_number": 2.89, "oxygen_bond_angstrom": 1.279, "share_of_its_oxygens_on_Si": 0.0, "share_of_its_oxygens_on_Hf": 0.17}, "Sc": {"effective_coordination_number": 4.74, "oxygen_bond_angstrom": 2.059, "share_of_its_oxygens_on_Si": 0.22, "share_of_its_oxygens_on_Hf": 0.48}}, "Si_O_Si_bridges": 44, "oxygens_on_one_Si": 7, "O_O_bonds": 0}, "structure_from_the_learned_potentials": {"cell_angstrom": [10.5, 10.5, 29.0], "elements": "O Si O O Si O O O Si O O O Si Si O O Si O O Si Si Si O O O O O O O Si Si O O Si O Si Si O Si O O O O O O O Si O O Si O Si O Si O Si O O O Si O O O Si O O Si Si O O O O O O Hf O O Hf O Hf O Hf O O Hf O O O O O O Hf O O Hf Hf O O Hf O Hf O O O O O O Hf Hf Hf O Hf O Hf Hf O Hf O O O O Hf O O O Hf Hf O O Hf O O O Hf O O Hf O O O Hf O O O O O O Sc C O O O O Sc Sc O O Sc O C O O O Sc Sc", "tags": "111010011110011110000000011011011100110100001000111110100110100100001011222122221211212122112121111122112111112221121122112212211222121112221221111111111111111111111", "positions_angstrom": [[0.202, 8.757, 12.685], [9.649, 9.729, 12.029], [5.973, 6.196, 9.071], [5.727, 4.44, 7.297], [4.165, 8.066, 11.801], [9.86, 3.636, 5.898], [4.069, 10.345, 7.636], [7.626, 7.904, 10.431], [0.73, 1.724, 11.811], [6.85, 3.891, 9.667], [5.736, 8.019, 12.264], [3.89, 1.062, 5.294], [5.192, 7.603, 6.082], [6.08, 1.177, 10.842], [0.833, 5.188, 10.25], [3.235, 5.62, 8.992], [1.667, 5.72, 9.063], [2.062, 2.992, 5.646], [9.553, 6.292, 6.056], [6.739, 4.906, 8.455], [4.602, 10.347, 6.091], [10.162, 10.208, 6.524], [0.714, 2.523, 7.834], [4.682, 3.587, 5.21], [3.867, 2.398, 7.552], [8.17, 9.282, 12.629], [2.207, 1.179, 12.274], [0.279, 1.008, 5.726], [8.912, 2.294, 9.143], [8.554, 8.709, 9.375], [3.622, 2.554, 5.933], [10.348, 5.847, 12.688], [6.838, 5.88, 16.258], [6.977, 8.802, 11.641], [6.201, 0.14, 6.258], [4.479, 6.776, 8.925], [8.766, 9.33, 16.792], [0.673, 1.541, 10.2], [4.22, 1.172, 8.578], [3.174, 0.901, 9.781], [7.399, 4.626, 5.322], [4.439, 8.884, 5.384], [8.222, 4.952, 7.769], [5.248, 6.187, 5.287], [5.651, 1.443, 9.278], [1.017, 6.368, 7.763], [5.783, 4.693, 5.705], [9.318, 7.638, 8.391], [2.562, 4.791, 14.125], [10.442, 4.675, 11.67], [3.596, 9.588, 11.754], [3.42, 0.616, 11.359], [10.031, 0.796, 12.37], [8.778, 4.847, 6.222], [6.398, 10.121, 10.916], [7.301, 9.563, 6.761], [8.658, 9.953, 5.982], [0.653, 3.297, 12.138], [3.355, 7.146, 12.773], [10.303, 7.266, 7.147], [7.367, 2.044, 11.282], [10.142, 0.188, 8.078], [4.367, 7.405, 7.452], [8.103, 3.104, 10.299], [7.586, 9.566, 8.364], [0.325, 8.695, 6.493], [10.347, 1.604, 8.845], [0.586, 2.57, 6.218], [9.028, 4.188, 11.028], [6.732, 8.081, 6.359], [9.504, 9.596, 10.367], [4.111, 7.688, 10.174], [8.742, 9.365, 21.776], [5.242, 6.642, 21.975], [1.743, 8.116, 23.361], [7.046, 7.907, 19.856], [3.484, 1.72, 23.785], [10.489, 0.28, 22.255], [5.236, 4.113, 21.779], [10.489, 5.529, 22.262], [6.773, 2.808, 16.227], [5.245, 8.116, 23.366], [3.48, 5.254, 20.02], [3.43, 2.669, 19.918], [6.99, 0.278, 22.262], [3.517, 7.986, 19.712], [6.988, 1.718, 23.79], [4.122, 3.326, 14.866], [10.492, 9.411, 23.728], [1.74, 6.642, 21.973], [0.028, 5.293, 20.144], [8.646, 3.8, 19.618], [1.739, 1.392, 21.969], [7.365, 10.128, 16.546], [8.736, 2.865, 23.366], [1.768, 9.034, 19.684], [7.04, 10.431, 20.064], [3.838, 5.734, 16.343], [6.851, 1.571, 17.65], [5.351, 5.154, 18.251], [1.737, 2.864, 23.362], [6.996, 9.412, 23.738], [1.65, 2.424, 18.136], [6.857, 2.716, 19.486], [3.492, 6.972, 23.785], [5.19, 0.022, 17.996], [8.377, 6.697, 14.861], [5.123, 3.756, 19.696], [0.022, 1.318, 18.635], [3.521, 6.459, 18.191], [10.489, 1.717, 23.786], [3.49, 5.529, 22.26], [8.741, 6.642, 21.974], [3.354, 1.193, 18.253], [1.751, 3.861, 19.665], [8.739, 1.395, 21.973], [0.028, 6.424, 18.487], [10.424, 7.958, 19.799], [3.494, 9.414, 23.736], [10.494, 6.97, 23.789], [10.448, 2.791, 20.019], [8.668, 9.156, 19.739], [5.248, 9.363, 21.78], [5.24, 1.391, 21.976], [7.034, 5.219, 20.128], [8.743, 8.116, 23.363], [6.99, 5.527, 22.263], [1.667, 5.256, 18.175], [1.679, 7.738, 17.938], [3.49, 0.278, 22.259], [6.98, 4.16, 23.74], [1.746, 9.363, 21.775], [1.557, 10.326, 18.17], [5.236, 2.866, 23.364], [9.283, 10.229, 18.077], [10.471, 0.025, 20.217], [5.288, 9.168, 19.569], [8.731, 4.115, 21.782], [6.994, 6.968, 23.79], [1.737, 4.113, 21.779], [6.984, 6.46, 18.41], [10.482, 4.16, 23.736], [3.485, 4.163, 23.737], [5.348, 7.755, 17.991], [2.048, 2.657, 14.502], [3.496, 8.43, 15.821], [1.214, 7.33, 15.172], [3.69, 1.249, 14.651], [7.233, 6.806, 15.387], [5.163, 0.076, 14.607], [8.57, 7.908, 17.714], [4.831, 2.622, 17.819], [8.8, 5.312, 18.227], [5.336, 4.196, 16.354], [5.341, 9.318, 16.02], [6.462, 7.78, 15.152], [9.966, 9.166, 15.75], [3.034, 6.723, 14.715], [2.998, 0.564, 16.317], [2.832, 3.637, 14.495], [8.83, 2.296, 18.09], [4.762, 1.468, 11.767], [3.47, 10.487, 20.022], [10.152, 7.402, 14.01], [1.697, 9.052, 16.314]]}, "structure_after_r2SCAN": {"cell_angstrom": [10.5, 10.5, 29.0], "elements": "O Si O O Si O O O Si O O O Si Si O O Si O O Si Si Si O O O O O O O Si Si O O Si O Si Si O Si O O O O O O O Si O O Si O Si O Si O Si O O O Si O O O Si O O Si Si O O O O O O Hf O O Hf O Hf O Hf O O Hf O O O O O O Hf O O Hf Hf O O Hf O Hf O O O O O O Hf Hf Hf O Hf O Hf Hf O Hf O O O O Hf O O O Hf Hf O O Hf O O O Hf O O Hf O O O Hf O O O O O O Sc C O O O O Sc Sc O O Sc O C O O O Sc Sc", "tags": "111010011110011110000000011011011100110100001000111110100110100100001011222122221211212122112121111122112111112221121122112212211222121112221221111111111111111111111", "positions_angstrom": [[0.258, 8.682, 12.614], [9.666, 9.644, 12.025], [5.974, 6.192, 9.063], [5.727, 4.44, 7.297], [4.155, 8.012, 11.762], [9.86, 3.636, 5.898], [4.069, 10.345, 7.636], [7.612, 7.865, 10.411], [0.7, 1.651, 11.821], [6.836, 3.864, 9.642], [5.718, 7.967, 12.236], [3.89, 1.062, 5.294], [5.192, 7.603, 6.082], [6.074, 1.125, 10.854], [0.849, 4.991, 10.143], [3.245, 5.624, 8.987], [1.677, 5.661, 9.029], [2.062, 2.992, 5.646], [9.553, 6.292, 6.056], [6.739, 4.906, 8.455], [4.602, 10.347, 6.091], [10.162, 10.208, 6.524], [0.714, 2.523, 7.834], [4.682, 3.587, 5.21], [3.867, 2.398, 7.552], [8.195, 9.174, 12.625], [2.178, 1.089, 12.232], [0.279, 1.008, 5.726], [8.89, 2.263, 9.105], [8.539, 8.692, 9.377], [3.622, 2.554, 5.933], [10.422, 5.814, 12.511], [6.906, 5.454, 16.015], [6.978, 8.742, 11.648], [6.201, 0.14, 6.258], [4.479, 6.776, 8.925], [8.797, 8.896, 16.586], [0.652, 1.514, 10.202], [4.22, 1.172, 8.578], [3.159, 0.874, 9.76], [7.399, 4.626, 5.322], [4.439, 8.884, 5.384], [8.222, 4.952, 7.769], [5.248, 6.187, 5.287], [5.646, 1.406, 9.286], [1.017, 6.368, 7.763], [5.783, 4.693, 5.705], [9.318, 7.638, 8.391], [2.852, 4.423, 13.713], [10.464, 4.577, 11.591], [3.58, 9.54, 11.787], [3.399, 0.553, 11.33], [10.013, 0.716, 12.375], [8.778, 4.847, 6.222], [6.429, 10.081, 10.927], [7.301, 9.563, 6.761], [8.658, 9.953, 5.982], [0.62, 3.214, 12.155], [3.329, 6.996, 12.605], [10.303, 7.266, 7.147], [7.348, 2.016, 11.265], [10.142, 0.188, 8.078], [4.367, 7.405, 7.452], [8.08, 3.062, 10.272], [7.586, 9.566, 8.364], [0.325, 8.695, 6.493], [10.347, 1.604, 8.845], [0.586, 2.57, 6.218], [9.028, 4.124, 10.985], [6.732, 8.081, 6.359], [9.495, 9.568, 10.361], [4.13, 7.756, 10.115], [8.816, 8.836, 21.551], [5.317, 6.114, 21.75], [1.818, 7.588, 23.136], [7.123, 7.397, 19.647], [3.559, 1.192, 23.56], [10.564, -0.249, 22.03], [5.31, 3.584, 21.554], [10.564, 5.0, 22.037], [6.882, 2.418, 16.027], [5.319, 7.587, 23.141], [3.555, 4.745, 19.796], [3.516, 2.162, 19.696], [7.065, -0.25, 22.037], [3.595, 7.484, 19.493], [7.063, 1.189, 23.565], [4.29, 2.922, 14.587], [10.567, 8.883, 23.503], [1.815, 6.113, 21.748], [0.104, 4.778, 19.906], [8.72, 3.31, 19.392], [1.813, 0.864, 21.744], [7.432, 9.746, 16.356], [8.811, 2.336, 23.141], [1.832, 8.526, 19.473], [7.116, 9.926, 19.826], [3.868, 5.281, 16.115], [6.911, 1.14, 17.413], [5.416, 4.695, 18.019], [1.811, 2.335, 23.137], [7.07, 8.883, 23.513], [1.721, 1.934, 17.932], [6.922, 2.226, 19.255], [3.566, 6.443, 23.56], [5.237, -0.455, 17.774], [8.473, 6.273, 14.655], [5.199, 3.278, 19.466], [0.094, 0.834, 18.424], [3.587, 5.973, 17.982], [10.563, 1.188, 23.561], [3.565, 5.0, 22.035], [8.816, 6.114, 21.749], [3.432, 0.716, 18.069], [1.825, 3.357, 19.447], [8.814, 0.866, 21.748], [0.118, 5.914, 18.259], [10.48, 7.444, 19.555], [3.569, 8.886, 23.512], [10.568, 6.441, 23.564], [10.515, 2.287, 19.807], [8.735, 8.658, 19.515], [5.322, 8.834, 21.555], [5.315, 0.862, 21.751], [7.098, 4.706, 19.894], [8.818, 7.587, 23.138], [7.064, 4.999, 22.038], [1.75, 4.758, 17.955], [1.765, 7.251, 17.725], [3.564, -0.25, 22.034], [7.054, 3.632, 23.515], [1.821, 8.835, 21.55], [1.652, 9.838, 17.978], [5.311, 2.338, 23.14], [9.396, 9.728, 17.861], [10.55, -0.488, 19.991], [5.361, 8.676, 19.354], [8.805, 3.586, 21.557], [7.068, 6.44, 23.566], [1.811, 3.584, 21.554], [7.053, 5.988, 18.184], [10.556, 3.632, 23.511], [3.56, 3.635, 23.512], [5.429, 7.301, 17.76], [2.144, 2.442, 14.487], [3.601, 7.994, 15.626], [1.293, 6.972, 14.989], [3.726, 0.86, 14.5], [7.328, 6.389, 15.175], [5.228, -0.268, 14.504], [8.566, 7.47, 17.456], [4.892, 2.156, 17.571], [8.874, 4.844, 18.003], [5.424, 3.768, 16.121], [5.428, 8.883, 15.863], [6.578, 7.386, 14.95], [9.96, 8.755, 15.499], [3.092, 6.329, 14.514], [2.989, 0.112, 16.101], [3.018, 3.31, 14.265], [8.902, 1.808, 17.876], [4.74, 1.393, 11.758], [3.548, 9.98, 19.81], [10.193, 7.26, 13.92], [1.826, 8.651, 16.143]]}, "run_times": ["melt and quench of 2 cells with the learned potential PET-MAD, 64 runs (165 atoms): 2,082 to 5,912 s each on 4 vCPUs (AMD EPYC, Intel Xeon).", "r²SCAN relaxation, 128 runs (165 atoms): 123 to 1,053 s each on 16 vCPUs (AMD EPYC, Intel Xeon).", "HSE06 single point, 4 runs (165 atoms): 531 to 640 s each on 16 vCPUs (AMD EPYC, Intel Xeon)."]}